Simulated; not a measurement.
{"material": "amorphous SiO₂/largely crystalline HfO₂ with an oxide layer of 50% La and 50% Y", "family": "dipole layers between amorphous silica and largely crystalline hafnia", "design": {"dopant": "Y", "codopant": "La", "share": 50}, "added_cations_1e14_per_cm2": {"La": 3.63, "Y": 3.63}, "method": "Learned potentials made this structure. NEP89 quenched the two films, and PET-MAD relaxed them, and then, with every mass set to 25 u, melted the middle of the stack at 5000 K, held it at 3200 K for 4.5 ps, cooled it to 1400 K in 9 ps and then to 100 K, and relaxed it. r²SCAN at 500 eV (PAW, Γ point, dipole correction) then relaxed it for up to 12 steps, towards 0.12 eV/Å. Atoms tagged 0 stayed where the potentials put them, and those tagged 2 moved as one body. The undoped stacks' and crystalline oxides' values were calculated beforehand in the DFT code, with the same PAW files. A threshold shift is the vacuum step of a blank, which is the same stack with a layer of HfO₂, less this stack's.", "check_against_measurements": "This method missed its check: for six elements, differences between mean shifts were 0.32 V off, where 0.25 was allowed and predicting no change gives 0.44. That supports a large change's direction, and not its size. The other quantities are unchecked. Measured with Y alone, in other stacks: −0.14 V for 0.1 nm of its oxide, and −0.22 V for 0.7 nm (Zheng et al., IEEE Transactions on Electron Devices, 2022).", "limits": "There is no silicon channel, gate metal or fixed charge, and the layer was put at the interface by hand. The potentials have no explicit long-range electrostatics. PET-MAD's energies favour large dipoles more than r²SCAN's do, so it probably exaggerates differences between layers. The slab's free faces can set its gap. The melt's height is fixed by an assumed volume for each oxide, which the added thickness mostly repeats.", "note": "This is one small glass. Its step scatters from glass to glass by 0.6 to 1.2 V, depending on the layer, so only the mean of many is a prediction. A state's shares are as the DFT code divides it among the atoms, and another division would give other shares.", "zero_of_the_shifts": "The blank only adds HfO₂ to HfO₂, which should shift nothing, yet its vacuum step lies 0.26 ± 0.05 V from that of the stack with no layer, for an unknown cause. So the zero of these shifts is unsure by about that much, and those from the blank were mostly more negative than the measured ones.", "threshold_shift_of_all_cells_V": {"mean": -0.47, "standard_error": 0.073, "cells": 127, "mean_from_the_stack_with_no_layer": -0.209}, "r2SCAN": {"vacuum_step_hafnia_less_silica_eV": -1.446, "slab_gap_eV": 4.34, "highest_filled_state_shares": {"O": 0.95, "Si": 0.03, "Hf": 0.0, "Y": 0.0, "La": 0.02}, "lowest_empty_state_shares": {"O": 0.38, "Si": 0.0, "Hf": 0.35, "Y": 0.02, "La": 0.25}, "threshold_shift_V": 0.028, "largest_force_left_eV_per_angstrom": 0.1, "dopants": {"La": {"effective_coordination_number": 5.1, "oxygen_bond_angstrom": 2.429, "share_of_its_oxygens_on_Si": 0.63, "share_of_its_oxygens_on_Hf": 0.37}, "Y": {"effective_coordination_number": 5.76, "oxygen_bond_angstrom": 2.31, "share_of_its_oxygens_on_Si": 0.61, "share_of_its_oxygens_on_Hf": 0.39}}, "Si_O_Si_bridges": 39, "oxygens_on_one_Si": 18, "O_O_bonds": 0}, "structure_from_the_learned_potentials": {"cell_angstrom": [10.5, 10.5, 30.0], "elements": "O O O O O O Si O O O O O Si Si O O Si O O Si O O Si Si O O O Si O Si Si O O O O O Si O O O Si O O Si Si Si O Si Si Si Si Si O O Si Si O O O O O Si O O Si O O O O O O O Hf O Hf Hf O Hf Hf Hf O Hf O O O O O O O Hf Hf O Hf Hf O O O O Hf O O O Hf O O O O Hf O O O O O Hf O O O Hf Hf Hf O Hf O O O Hf Hf O O O O O O O O O O Hf Hf O O O Hf O Y Y La O La La O O La O O Y O O Y O O O O O", "tags": "11011101000011110100001111110101011001101010001011111001111110011000000121112121222212212121211121221121211211122111211112222122112212222121112211111111111111111111", "positions_angstrom": [[6.127, 2.219, 15.198], [2.253, 6.842, 12.122], [5.738, 10.232, 6.547], [3.382, 7.211, 18.633], [2.887, 2.12, 15.274], [4.731, 2.368, 9.744], [6.43, 6.566, 7.776], [8.149, 5.286, 12.918], [1.25, 0.537, 7.66], [0.655, 1.933, 5.54], [3.642, 8.702, 6.986], [6.142, 5.999, 9.297], [4.698, 3.619, 10.732], [4.825, 6.347, 10.182], [10.052, 1.344, 9.346], [7.568, 0.435, 13.832], [0.728, 7.141, 8.177], [2.188, 1.789, 9.775], [9.621, 7.134, 5.63], [8.644, 1.46, 8.515], [10.139, 5.967, 7.934], [3.02, 0.403, 5.868], [6.092, 0.76, 14.427], [9.647, 5.103, 12.159], [6.569, 7.046, 14.499], [7.935, 2.377, 12.247], [0.816, 9.037, 12.016], [7.772, 5.981, 14.367], [0.461, 9.756, 5.435], [3.536, 6.733, 17.015], [0.999, 1.764, 8.697], [4.017, 4.918, 10.113], [2.16, 6.698, 7.524], [0.983, 7.468, 9.764], [6.296, 3.861, 11.159], [4.944, 6.432, 7.061], [1.363, 0.512, 6.044], [7.738, 2.417, 9.485], [9.982, 0.714, 12.671], [7.773, 0.113, 8.289], [3.693, 1.143, 9.75], [8.379, 9.39, 6.118], [8.787, 5.98, 17.16], [7.14, 9.61, 7.175], [4.124, 10.233, 6.925], [3.674, 7.267, 7.696], [3.659, 7.919, 15.944], [10.28, 2.947, 6.525], [0.964, 7.47, 11.415], [0.78, 10.298, 13.035], [3.676, 0.219, 12.602], [7.824, 3.253, 10.854], [8.597, 8.56, 16.38], [0.056, 8.493, 7.581], [9.87, 8.713, 6.128], [8.752, 1.487, 13.379], [2.116, 0.873, 12.777], [4.975, 1.059, 13.218], [3.98, 3.263, 12.124], [0.76, 10.005, 14.637], [9.04, 4.302, 10.825], [9.252, 5.818, 6.578], [8.962, 2.128, 7.063], [5.21, 6.742, 11.662], [9.473, 7.149, 16.274], [9.746, 4.379, 5.934], [3.961, 7.389, 9.291], [6.796, 8.162, 7.839], [7.65, 5.815, 6.983], [4.055, 0.388, 8.418], [0.745, 3.134, 7.84], [3.895, 0.15, 11.008], [5.181, 6.69, 23.035], [8.641, 4.26, 20.719], [5.282, 0.464, 19.107], [8.68, 5.731, 19.21], [5.18, 2.806, 24.508], [6.967, 8.401, 20.444], [3.431, 4.102, 24.138], [1.593, 0.604, 19.088], [1.681, 2.806, 24.511], [6.932, 9.353, 24.136], [10.431, 0.323, 22.75], [6.931, 2.852, 22.554], [5.047, 9.45, 20.448], [5.183, 8.058, 24.506], [5.181, 10.498, 24.56], [5.542, 10.079, 15.316], [3.429, 2.851, 22.553], [10.336, 9.816, 16.517], [3.431, 9.352, 24.136], [8.702, 9.506, 20.631], [6.929, 4.102, 24.138], [10.404, 3.156, 20.45], [5.03, 6.035, 17.13], [1.72, 1.683, 20.905], [3.431, 0.324, 22.746], [8.614, 1.703, 20.836], [8.679, 6.688, 23.036], [10.434, 8.102, 22.55], [8.939, 0.738, 17.042], [10.439, 1.747, 19.007], [10.431, 9.35, 24.137], [10.332, 6.982, 19.073], [3.432, 5.574, 22.749], [10.325, 9.708, 18.726], [5.209, 1.689, 20.862], [1.68, 6.688, 23.034], [4.423, 10.023, 17.641], [1.682, 4.159, 20.533], [6.95, 4.461, 18.773], [8.681, 8.057, 24.507], [8.68, 10.499, 24.565], [6.954, 3.085, 20.442], [6.983, 9.745, 18.792], [2.446, 5.572, 16.774], [10.432, 2.85, 22.556], [8.67, 0.474, 19.11], [10.442, 8.376, 20.41], [3.451, 3.077, 20.442], [3.426, 1.678, 18.888], [5.182, 1.439, 23.035], [3.432, 8.101, 22.551], [1.681, 5.248, 24.561], [5.18, 5.248, 24.563], [5.322, 5.612, 19.226], [1.681, 1.438, 23.038], [8.682, 2.807, 24.511], [6.892, 7.066, 18.934], [5.252, 4.21, 20.728], [8.677, 5.248, 24.564], [6.93, 5.574, 22.748], [1.741, 6.99, 20.888], [6.934, 8.103, 22.55], [1.68, 8.056, 24.505], [6.933, 0.326, 22.748], [1.682, 10.497, 24.563], [3.405, 8.179, 20.48], [10.43, 4.102, 24.14], [1.612, 0.135, 17.128], [5.115, 6.916, 20.848], [8.606, 7.003, 20.906], [8.683, 1.439, 23.039], [10.429, 5.574, 22.75], [3.232, 10.217, 15.74], [2.234, 3.266, 13.46], [4.017, 3.57, 16.505], [3.549, 9.411, 13.5], [8.28, 3.066, 16.552], [6.303, 8.316, 16.668], [10.198, 4.359, 18.745], [1.865, 9.476, 20.245], [4.024, 7.048, 13.523], [9.246, 6.547, 14.778], [10.122, 6.603, 11.775], [1.545, 5.607, 18.907], [6.918, 1.816, 18.762], [0.422, 7.815, 16.515], [5.915, 3.727, 13.509], [9.188, 2.373, 14.633], [4.054, 4.573, 14.381], [0.333, 4.236, 12.838], [7.203, 4.626, 15.127], [3.663, 4.406, 18.829]]}, "structure_after_r2SCAN": {"cell_angstrom": [10.5, 10.5, 30.0], "elements": "O O O O O O Si O O O O O Si Si O O Si O O Si O O Si Si O O O Si O Si Si O O O O O Si O O O Si O O Si Si Si O Si Si Si Si Si O O Si Si O O O O O Si O O Si O O O O O O O Hf O Hf Hf O Hf Hf Hf O Hf O O O O O O O Hf Hf O Hf Hf O O O O Hf O O O Hf O O O O Hf O O O O O Hf O O O Hf Hf Hf O Hf O O O Hf Hf O O O O O O O O O O Hf Hf O O O Hf O Y Y La O La La O O La O O Y O O Y O O O O O", "tags": "11011101000011110100001111110101011001101010001011111001111110011000000121112121222212212121211121221121211211122111211112222122112212222121112211111111111111111111", "positions_angstrom": [[5.961, 2.176, 15.203], [2.129, 6.79, 12.12], [5.738, 10.232, 6.547], [3.095, 7.148, 18.619], [2.676, 2.08, 15.255], [4.722, 2.307, 9.77], [6.43, 6.566, 7.776], [8.02, 5.305, 12.884], [1.25, 0.537, 7.66], [0.655, 1.933, 5.54], [3.642, 8.702, 6.986], [6.142, 5.999, 9.297], [4.621, 3.601, 10.688], [4.791, 6.293, 10.154], [10.05, 1.348, 9.345], [7.387, 0.404, 13.824], [0.728, 7.141, 8.177], [2.179, 1.792, 9.776], [9.621, 7.134, 5.63], [8.644, 1.46, 8.515], [10.139, 5.967, 7.934], [3.02, 0.403, 5.868], [5.913, 0.72, 14.431], [9.524, 5.103, 12.156], [6.391, 6.992, 14.506], [7.807, 2.349, 12.246], [0.7, 9.0, 12.006], [7.607, 5.942, 14.342], [0.461, 9.756, 5.435], [3.27, 6.673, 17.006], [0.999, 1.764, 8.697], [3.981, 4.871, 9.968], [2.16, 6.698, 7.524], [0.948, 7.461, 9.763], [6.207, 3.842, 11.151], [4.944, 6.432, 7.061], [1.363, 0.512, 6.044], [7.708, 2.398, 9.479], [9.814, 0.642, 12.662], [7.773, 0.113, 8.289], [3.664, 1.108, 9.757], [8.379, 9.39, 6.118], [8.565, 5.877, 17.162], [7.14, 9.61, 7.175], [4.124, 10.233, 6.925], [3.674, 7.267, 7.696], [3.416, 7.862, 15.938], [10.28, 2.947, 6.525], [0.861, 7.443, 11.403], [0.629, 10.253, 13.024], [3.518, 0.188, 12.594], [7.733, 3.228, 10.854], [8.378, 8.468, 16.433], [0.056, 8.493, 7.581], [9.87, 8.713, 6.128], [8.592, 1.431, 13.368], [1.959, 0.833, 12.76], [4.794, 1.058, 13.226], [3.845, 3.289, 12.058], [0.598, 9.943, 14.626], [8.948, 4.275, 10.835], [9.252, 5.818, 6.578], [8.962, 2.128, 7.063], [5.094, 6.564, 11.684], [9.26, 7.068, 16.308], [9.746, 4.379, 5.934], [3.961, 7.389, 9.291], [6.796, 8.162, 7.839], [7.65, 5.815, 6.983], [4.055, 0.388, 8.418], [0.745, 3.134, 7.84], [3.792, 0.099, 11.01], [4.906, 6.6, 23.033], [8.372, 4.17, 20.724], [5.028, 0.378, 19.104], [8.413, 5.638, 19.217], [4.905, 2.716, 24.506], [6.708, 8.31, 20.441], [3.155, 4.012, 24.136], [1.325, 0.514, 19.092], [1.406, 2.717, 24.508], [6.657, 9.264, 24.134], [10.156, 0.234, 22.748], [6.655, 2.763, 22.552], [4.769, 9.352, 20.422], [4.908, 7.969, 24.504], [4.905, 10.409, 24.558], [5.347, 10.032, 15.299], [3.154, 2.762, 22.551], [10.128, 9.735, 16.509], [3.156, 9.263, 24.134], [8.445, 9.409, 20.624], [6.653, 4.013, 24.136], [10.14, 3.06, 20.446], [4.771, 5.985, 17.14], [1.437, 1.593, 20.908], [3.156, 0.235, 22.744], [8.352, 1.605, 20.833], [8.404, 6.599, 23.034], [10.159, 8.013, 22.547], [8.716, 0.644, 17.039], [10.18, 1.665, 18.994], [10.156, 9.26, 24.135], [10.061, 6.894, 19.078], [3.157, 5.485, 22.747], [10.084, 9.624, 18.733], [4.946, 1.598, 20.864], [1.405, 6.599, 23.032], [4.207, 9.975, 17.601], [1.416, 4.067, 20.523], [6.682, 4.37, 18.776], [8.406, 7.968, 24.505], [8.405, 10.41, 24.563], [6.688, 2.993, 20.437], [6.725, 9.65, 18.801], [2.2, 5.496, 16.759], [10.157, 2.76, 22.554], [8.414, 0.376, 19.101], [10.193, 8.286, 20.405], [3.182, 2.988, 20.439], [3.162, 1.574, 18.908], [4.907, 1.35, 23.033], [3.157, 8.012, 22.549], [1.405, 5.158, 24.559], [4.905, 5.159, 24.56], [5.06, 5.524, 19.234], [1.406, 1.349, 23.036], [8.407, 2.718, 24.509], [6.63, 6.974, 18.937], [4.988, 4.124, 20.734], [8.402, 5.158, 24.562], [6.654, 5.485, 22.746], [1.47, 6.894, 20.884], [6.659, 8.013, 22.548], [1.405, 7.967, 24.503], [6.658, 0.237, 22.746], [1.407, 10.408, 24.561], [3.134, 8.085, 20.48], [10.155, 4.013, 24.138], [1.387, 0.047, 17.136], [4.838, 6.82, 20.848], [8.328, 6.905, 20.908], [8.408, 1.35, 23.037], [10.153, 5.485, 22.748], [3.011, 10.175, 15.717], [2.091, 3.268, 13.42], [3.796, 3.523, 16.488], [3.396, 9.374, 13.48], [8.132, 3.006, 16.518], [6.063, 8.247, 16.667], [9.928, 4.261, 18.747], [1.607, 9.388, 20.254], [3.873, 7.01, 13.513], [9.064, 6.508, 14.796], [10.011, 6.59, 11.741], [1.283, 5.515, 18.891], [6.661, 1.72, 18.765], [0.209, 7.741, 16.542], [5.738, 3.669, 13.481], [9.054, 2.305, 14.622], [3.882, 4.511, 14.366], [0.193, 4.244, 12.873], [7.048, 4.565, 15.067], [3.402, 4.315, 18.834]]}, "run_times": ["melt and quench of 2 cells with the learned potential PET-MAD, 64 runs (164 atoms): 2,555 to 6,030 s each on 4 vCPUs (AMD EPYC, Intel Xeon).", "r²SCAN relaxation, 128 runs (164 atoms): 91 to 1,056 s each on 16 vCPUs (AMD EPYC, Intel Xeon).", "HSE06 single point, 4 runs (164 atoms): 394 to 1,043 s each on 16 vCPUs (AMD EPYC, Intel Xeon)."]}